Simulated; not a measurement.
{"formula": "CsGdMnSe3", "space_group": "Cmcm", "property": "band gap", "method": {"name": "HSE06, without phonons or spin–orbit coupling", "program": "dft", "known_error": "In our tests on 44 magnetic insulators of 3d metals, HSE06 missed the measured gap, mostly an edge of absorption, by 0.7 eV on average, and was usually too wide."}, "notes": ["Whether the gap is direct is judged in the zone of the magnetic cell, which is twice as large as the crystal's primitive cell and folds its bands.", "Excitations within a partly filled d shell can absorb light far below this gap.", "HSE06 with spin–orbit coupling isn't set up here for magnets.", "The remaining notes are on the crystal's structure and ground state.", "r²SCAN+rVV10 can choose the wrong magnetic order, or give one to a crystal that really has none."], "caution": "The crystal's structure or ground state is in some doubt; see the notes after the results.", "structure": {"cell": {"a": 4.205, "b": 15.741, "c": 11.109}, "sites": [["Cs", "4c", 0, 0.2605, 0.25], ["Gd", "4a", 0, 0, 0], ["Mn", "4c", 0, 0.5404, 0.25], ["Se", "4c", 0, 0.9473, 0.25], ["Se", "8f", 0, 0.3797, 0.5571]], "relaxed_in": "r²SCAN+rVV10", "starting_structure": "a measured one from the Crystallography Open Database"}, "values": {"band_gap_eV": 2.95, "gap_type": "indirect", "least_direct_gap_eV": 2.99, "band_gap_with_spin_orbit_eV": null}, "ground_state": {"method": "r²SCAN+rVV10", "program": "dft", "energy_above_hull_meV_per_atom": 0, "band_gap_eV": 2.04, "magnetic_order": "antiferromagnetic"}, "notes_on_the_results": {"notes": ["The remaining notes are on the crystal's structure and ground state.", "In its magnetic order, a distortion shifts atoms by up to 0.01 Å, which is averaged out in the structure that is given."]}, "run_times": {"this_property": ["HSE06 single point with band energies (24 atoms, 12 k-points, bands at 7 k-points, spin-polarised): 4.4 min on 32 vCPUs (AMD EPYC)."]}}